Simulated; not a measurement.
{"formula": "Na2Zn2O3", "space_group": "P4_32_12", "property": "electric field gradients and quadrupole couplings", "method": {"name": "r²SCAN", "program": "dft", "known_error": "In our tests on 74 crystals, 83 quadrupole couplings of various elements lay typically 10% from the measured ones, and within 25% four times in five, though small ones can be far off."}, "notes": ["The gradients are for atoms at rest. Vzz is the tensor's principal value of largest size. A coupling is the size of eQVzz/h, for the isotope's tabulated quadrupole moment Q (Stone, IAEA, INDC(NDS)-0833, 2021). A site's number counts its element's sites in the structure's order.", "The remaining notes are on the crystal's structure and ground state.", "The gap of an oxide of Zn, Cd, In or tetravalent Sn in r²SCAN is often half the real one."], "values": {"sites": {"Na": {"Vzz_1e21_V_per_m2": -1.61, "asymmetry": 0.27, "Vzz_axis": "towards a neighbouring O", "isotope": "23Na", "quadrupole_coupling_size_MHz": 4.04, "highest_NQR_line_MHz": 2.04}, "Zn": {"Vzz_1e21_V_per_m2": 6.43, "asymmetry": 0.77, "isotope": "67Zn", "quadrupole_coupling_size_MHz": 19.0, "highest_NQR_line_MHz": 5.21}, "O1": {"Vzz_1e21_V_per_m2": 7.45, "asymmetry": 0.28, "isotope": "17O", "quadrupole_coupling_size_MHz": 4.61, "highest_NQR_line_MHz": 1.36}, "O2": {"Vzz_1e21_V_per_m2": -6.04, "asymmetry": 0.59, "isotope": "17O", "quadrupole_coupling_size_MHz": 3.74, "highest_NQR_line_MHz": 1.06}}}, "structure": {"cell": {"a": 6.16, "c": 9.347}, "sites": [["Na", "8b", 0.0332, 0.2442, 0.3544], ["Zn", "8b", 0.0438, 0.2453, 0.8858], ["O", "4a", 0.6769, 0.6769, 0], ["O", "8b", 0.0122, 0.7419, 0.594]], "relaxed_in": "r²SCAN", "starting_structure": "a calculated one from the Materials Project"}, "ground_state": {"method": "r²SCAN", "program": "dft", "energy_above_hull_meV_per_atom": 0, "magnetic_order": "none"}, "run_times": {"this_property": ["r²SCAN single point with electric field gradients (28 atoms, 100 k-points): 30 s on 4 vCPUs (AMD EPYC)."]}}